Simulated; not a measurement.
{"formula": "PdSe2", "space_group": "R-3m", "property": "Bader charges", "method": {"name": "r²SCAN+rVV10, with Bader's analysis of the density", "program": "our DFT code", "known_error": "In our tests on over 100 crystals, our DFT code's and VASP's mean charges of an element differed by 0.01 e in the median, and by about 0.3 e at most, in perchlorates, where our DFT code's match a calculation with all the electrons."}, "notes": ["A Bader charge is not an oxidation state: in a salt it's usually smaller, and in an alloy it also counts how the atoms share the space.", "Our own script averages the atoms' charges, and gives any maximum of the density on a bond between two like atoms of a non-metal or metalloid to those atoms.", "Electrons between the atoms, as in an electride, count as an atom's unless the density has a maximum there."], "structure": {"cell": {"a": 3.679, "c": 16.852}, "sites": [["Pd", "3a", 0, 0, 0], ["Se", "6c", 0, 0, 0.2544]], "relaxed_in": "r²SCAN+rVV10", "starting_structure": "a calculated one from the Open Quantum Materials Database"}, "values": {"mean_charges_e": {"Pd": 0.32, "Se": -0.16}, "mean_basin_volumes_Å3": {"Pd": 15.3, "Se": 25.3}}, "ground_state": {"method": "r²SCAN+rVV10", "program": "our DFT code", "energy_above_hull_meV_per_atom": 38, "magnetic_order": "none"}, "notes_on_the_results": {"notes": ["The remaining notes are on the crystal's structure and ground state.", "The crystal's relaxation began in space group C2/m with 3 atoms in the primitive cell, and ended within 0.03 Å of the higher symmetry of space group R-3m.", "The crystal lies 38 meV per atom above another structure of this formula, one built by analogy with a form of PtSe₂, in space group P-3m1.", "Another structure of this formula, a measured one (COD 1539273) in space group Pbca, lies 29 meV per atom below the crystal."]}, "run_times": {"this_property": ["Our DFT code, r²SCAN+rVV10 single point with Bader charges (3 atoms, 3,240 k-points): 8 s on 16 vCPUs (Intel Xeon)."]}}